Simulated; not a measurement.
{"title": "A matched pair for the selective deposition of Ru: RuO₄, with no inhibitor, on Ta(110) and on SiO₂", "precursor": "RuO₄ [ruthenium tetroxide]", "series": ["Selective deposition: RuO₄ [ruthenium tetroxide], with no inhibitor, on two surfaces. The first is each member in turn, and the second is amorphous SiO₂ with 4.1 OH per nm²", "Selective deposition: each precursor, with no inhibitor, on two surfaces. The first is bare Ta(110), and the second is amorphous SiO₂ with 4.1 OH per nm²"], "method": "Plane-wave PAW DFT, on periodic slabs. Learned potentials quenched any glass and proposed the poses and paths, and r²SCAN+rVV10 refined the lowest, so it gives the structures, bond lengths and charges. The other functionals' energies are single points on those structures, with hybrids only where the slab has a gap. A lower pose or path may exist, and only a few sorts of first reaction were searched.", "known_errors": "Such calculations failed our test of whether they predict a measured selectivity. A kinetic rule, which we fixed beforehand, turned their energies into a call of growth on one surface, on the other, or with no selectivity. It was right for 22 of 50 published cases (44%), where always saying “no selectivity” is right for 25. Of the 25 selective cases it got 6 and had 3 backwards, and it called 9 of the other 25 selective. Where all the functionals agreed it was right for 19 of 38. On 24 further cases it got 11, as does that same guess. This tests the slabs, the energies and that rule together, and says nothing of any one energy's accuracy. The simpler comparisons of rates that are given here weren't tested themselves, and neither they nor the methods' agreement should be read as a forecast of whether or where a film grows. Each surface is one small, ideal patch, which is taken to stay as it is. A rate is that of the most reactive site that was found, however scarce, so a face with few such sites can seem as reactive as one with many. Steps, grain boundaries, dirt, later reactions, the precursor's decomposition in the gas and the growth of nuclei are left out, so a ratio of first steps' rates isn't a film's selectivity. This method's transition states missed our check against measurements: r²SCAN+rVV10 put 18 of 19, mostly of small molecules on silicon and metals, lower against the gas than experiments do, and was off by 0.38 eV on average (76% of their mean size, or 3.7 decades in a rate at 250 °C), and rev-vdW-DF2 by 0.30 eV (59%). A second check judged r²SCAN+rVV10's mean errors by pass marks that we fixed beforehand. Its measurements are mostly of small molecules, and its desorptions mostly of weakly bound ones, near 200 K. The 55 free-energy barriers to desorption from metals were 22% off, mostly too high, which passes, but is no better than guessing one value for all (rev-vdW-DF2 was 30% off, mostly too low, and misses). Without Au and Ag r²SCAN+rVV10's error is 32%, which would miss. The 31 on bare oxides and graphite were 18% off, which passes (rev-vdW-DF2 was 29% off, and misses). The 20 prefactors of desorption were 1.5 decades off, mostly too high, which only just passes, but is no better than guessing one value for all. The 16 free-energy barriers to a first reaction on metals were 26% off, mostly too low, which misses (rev-vdW-DF2 was 26% off, mostly too low, and misses). The 14 free-energy barriers to a layer's decomposition on metals were 51% off, mostly too high, which misses, and is no better than guessing one value for all (rev-vdW-DF2 was 50% off, and misses). The worst was four times too high, in a perfect layer that left its fragments no free site, and 3 more layers gave no value. The 10 chances that a precursor reacts at a collision were 4.2 decades off, too high in 8, which misses, and is no better than guessing one value for all (rev-vdW-DF2 was 4.0 decades off, too high in 8, and misses). About half of those references are our estimates from the dose that saturates a face, whereas the calculation is for its best site. The 12 chances that H₂ or CH₄ reacts at a collision with a metal were 1.6 decades off, too high in 12, which passes (rev-vdW-DF2 was 1.0 decades off, too high in 10, and passes). The 43 full layers' densities were 27% off, which misses. On metals the outcome was right for 42 of 43 molecules that react on heating, and 18 of 27 that leave whole, which misses. Another 5 of its slowest cases hadn't ended. No rate was checked for a precursor of Mo, Ru or Hf, on a native oxide, or for any precursor on a layer. The SiO₂ slab isn't in its lowest form. The values here count from the slab as it was prepared, unless they say otherwise.", "definitions": "Energies are electronic ones, in eV, with no zero-point term. A binding energy, a top and a reaction energy count from the surface and the molecule apart, and are negative where they lie lower. A reaction's top is its highest saddle, or what stands in for one, and its products may lie higher still. Its barrier is that top above the whole molecule's bound state, as it's given. No barrier was searched between that state and the gas or a path's start, so the desorption barrier is taken as the binding's size. A reaction's values are those of the site where its path was followed, and its product may lie lower at another. A table of the fastest reaction's rates takes each method's own fastest at each temperature. A star marks what is bound to the surface, and ·H a molecule or ligand that has taken up a hydrogen.", "rates": {"about": "Rates are by transition-state theory, from each named method's energies on r²SCAN+rVV10's structures, with a value for each temperature. The spread is the range of the methods' logarithms. rev-vdW-DF2 and optB88-vdW are close kin, so their agreement shows little. Gases are ideal, with their translation, rigid rotation, symmetry number and spin. Calculated vibrations are r²SCAN+rVV10's harmonic ones, of the whole molecule and of the surface's light atoms that it engages. A small imaginary one counts as real, and any under 50 cm⁻¹ is raised to that. Every site is taken to cover 0.2 nm², to match the calculated one, to ignore its neighbours and to trap each molecule that strikes it while it's empty. Desorption follows from that by detailed balance. “At once” marks a constant over kT/h, about 10¹³ s⁻¹, where this theory fails and no spread is given. A reaction's rate is how fast an unreacted site is converted for good, if that were its only reaction. A product can fall back until its by-product leaves, or until a further step uses it up, which is assumed to take a second. Only the time that a site spends unreacted is counted, so a rate can exceed that step's. The rate includes the wait for a molecule, so it can't exceed the collisions, and methods that all reach that limit may still differ on the barrier. Tunnelling, other conformers and a weakly bound molecule's free gliding are left out, so the spread isn't the whole error. These are single steps on an ideal face, and not rates of growth.", "celsius": [150, 250, 350], "pressures_Pa": {"precursor": 10}}, "surfaces": {"Ta(110)": {"is": "bare Ta(110)", "work_function_eV": {"r²SCAN+rVV10": 4.98}}, "SiO₂": {"is": "amorphous SiO₂ with 4.1 OH per nm²", "note": "This is one patch of 1.5 nm² of one glass, whose sites differ from each other and from other patches'. It has strained small rings, and hollows about 5 Å deep.", "slab's_band_edges_from_the_vacuum_eV": {"r²SCAN+rVV10": {"highest_filled": -8.15, "lowest_empty": -1.93}, "HSE06-D3(BJ)": {"highest_filled": -9.09, "lowest_empty": -1.75}}}}, "precursor_on_the_clean_surfaces": {"Ta(110)": {"cell": "1.23 nm², 64 atoms before the gas, 3×3 k-points and 540 eV", "doubts": ["Some of these results are doubtful; see the notes after them."], "whole_molecule": "No adsorbed state in which it stays whole is given.", "fastest_reaction_by_r²SCAN+rVV10_at_250_C": {"equation": "RuO₄ → Ru* + O* + O* + O* + O*, in which further bonds part too", "doubts": ["Some of these results are doubtful; see the notes after them."], "sort": "scission of its Ru–O bond", "lengths_at_its_top_Å": {"Ru–O, parting": 2.38}, "bader_charge_of_the_gas's_atoms_at_its_end_e": -5.3, "top_eV": {"r²SCAN+rVV10": -14.48, "rev-vdW-DF2": -12.8, "optB88-vdW": -12.89, "spread": "1.68 eV (12%)"}, "reaction_energy_eV": {"r²SCAN+rVV10": -17.4, "rev-vdW-DF2": -15.48, "optB88-vdW": -15.61, "spread": "1.92 eV (11%)"}, "vibrations": "calculated", "notes_on_the_results": {"doubts": ["One of its bonds parts where no saddle was located, so its saddle is that of another stage.", "Bonds other than its own changed too, and the energies include that."]}}, "log10_rate_of_the_fastest_reaction_per_site_per_second": {"r²SCAN+rVV10": [4.3, 4.3, 4.2], "rev-vdW-DF2": [4.3, 4.3, 4.2], "optB88-vdW": [4.3, 4.3, 4.2], "spread": [0.0, 0.0, 0.0]}, "notes_on_the_results": {"doubts": ["No bound state of the whole molecule was found, as the poses that DFT relaxed reacted.", "The search for poses also met a reacted state (RuO₄ → Ru* + O* + O* + O* + O*) at about -18.4 eV in r²SCAN+rVV10, below the bound molecule and every product on the surface that is given. No path to it is given, so the molecule may be held more firmly than these values and rates suggest."]}}, "SiO₂": {"cell": "1.45 nm², 101 atoms before the gas, 1×1 k-points and 540 eV", "whole_molecule": {"held_by": "no bond or hydrogen bond, going by distances", "shortest_distances_Å": {"its Ru to the face's O": 3.24}, "bader_charge_of_the_bound_molecule_e": -0.02, "binding_energy_eV": {"r²SCAN+rVV10": -0.64, "rev-vdW-DF2": -0.49, "optB88-vdW": -0.7, "HSE06-D3(BJ)": -0.7, "ωB97M-V": -0.62, "spread": "0.21 eV (33%)"}, "vibrations": "calculated", "desorption": {"log10_prefactor_per_second_at_250_C": 15.2, "log10_rate_constant_per_second": {"r²SCAN+rVV10": [8.9, 10.1, 10.9], "rev-vdW-DF2": [10.6, 11.5, 12.1], "optB88-vdW": [8.2, 9.5, 10.4], "HSE06-D3(BJ)": [8.2, 9.6, 10.5], "ωB97M-V": [9.1, 10.3, 11.1], "spread": [2.4, 2.0, 1.7]}}}, "fastest_reaction_by_r²SCAN+rVV10_at_250_C": {"equation": "O–H* + RuO₄ → O–RuO₃(OH)*", "doubts": ["Some of these results are doubtful; see the notes after them."], "sort": "addition of the face's O–H to its oxo ligand", "lengths_at_its_top_Å": {"O–H, parting": 1.39, "H–O, forming": 1.07, "Ru–O, forming": 2.22}, "bader_charge_of_the_gas's_atoms_at_its_end_e": -0.1, "barrier_eV": {"r²SCAN+rVV10": 1.28, "rev-vdW-DF2": 1.2, "optB88-vdW": 1.24, "HSE06-D3(BJ)": 1.5, "ωB97M-V": 1.59, "spread": "0.39 eV (30%)"}, "top_eV": {"r²SCAN+rVV10": 0.64, "rev-vdW-DF2": 0.71, "optB88-vdW": 0.53, "HSE06-D3(BJ)": 0.81, "ωB97M-V": 0.97, "spread": "0.44 eV (69%)"}, "reaction_energy_eV": {"r²SCAN+rVV10": 0.51, "rev-vdW-DF2": 0.62, "optB88-vdW": 0.41, "HSE06-D3(BJ)": 0.64, "ωB97M-V": 0.67, "spread": "0.26 eV (51%)"}, "vibrations": "calculated", "log10_prefactor_per_second_at_250_C": 11.0, "notes_on_the_results": {"doubts": ["By r²SCAN+rVV10 at 250 °C its product mostly falls back, so its rate rests on the assumed further step, and would be higher if that is quicker."]}}, "log10_rate_of_the_fastest_reaction_per_site_per_second": {"r²SCAN+rVV10": [-19.1, -17.8, -16.9], "rev-vdW-DF2": [-20.4, -18.8, -17.7], "optB88-vdW": [-17.9, -16.8, -16.0], "HSE06-D3(BJ)": [-20.7, -19.1, -17.9], "ωB97M-V": [-21.1, -19.4, -18.2], "spread": [3.2, 2.6, 2.2]}}}, "comparison": {"about": "These are calculated steps on ideal slabs, and no forecast of whether or where a film grows, even where the methods agree. A rule that we built on such steps called 22 of 50 published cases of selective deposition rightly (44%), where always saying “no selectivity” gets 25. What follows comes from the same states as the rates above. The precursor's uptake is how often an empty site gains it for at least a second. Where the bound molecule stays that long, every collision is assumed to count, less any that a calculated saddle before that state turns back. Otherwise it's the collisions times the chance of its likeliest reaction that leaves its central atom there. It has a range where a product can fall back or carry that atom off, or where the whole molecule, if it ignored its neighbours, would fill most sites but leaves within a second, as the further step that uses that state up takes a second or no time. Where r²SCAN+rVV10 has a by-product leave within that second, its calculated exit is the further step, and gives no range.", "log10_of_the_precursor's_uptake_on_Ta(110)_over_that_on_SiO₂": {"r²SCAN+rVV10": ["11.3 to 23.4", "10.0 to 22.0", "9.1 to 21.1"], "rev-vdW-DF2": ["12.2 to 24.7", "10.7 to 23.1", "9.6 to 21.9"], "optB88-vdW": ["10.1 to 22.2", "9.0 to 21.1", "8.2 to 20.3"], "spread": [2.5, 2.0, 1.6]}, "at_250_C": "By r²SCAN+rVV10, on Ta(110) the precursor is taken up by reacting (RuO₄ → Ru* + O* + O* + O* + O*, in which further bonds part too), at about 10^4 s⁻¹. On Ta(110) part of that reaction's way has no calculated top, so the rate may be too high. On SiO₂ the precursor is taken up by reacting (O–H* + RuO₄ → O–RuO₃(OH)*), at under 10^-10 s⁻¹, or at about 10^-6 s⁻¹ if that product, which can fall back, is used up at once. Its calculated uptake is at least tenfold faster on Ta(110) by all 3 methods."}, "run_times": {"about": "Measured hours of all the calculations that this pair draws on, most of which other records share. A card is a GPU.", "programs": ["dft", "dft", "PET-MAD-S 1.6.0", "dft-python", "simple-dftd3 1.7"], "r²SCAN+rVV10": {"core_hours": 970.68}, "rev-vdW-DF2": {"core_hours": 25.51}, "optB88-vdW": {"core_hours": 17.06}, "HSE06-D3(BJ)": {"core_hours": 0.04, "card_hours": 0.03}, "ωB97M-V": {"core_hours": 0.08, "card_hours": 0.05}, "searches, and other runs": {"core_hours": 61.12, "card_hours": 0.02}}}